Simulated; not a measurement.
{"formula": "NbVO4", "space_group": "P2_1/c", "property": "electronic permittivity and Born charges", "method": {"name": "HSE06 perturbation theory, with the ions held, on the structure from r²SCAN+U (U = 1 eV on V), in its magnetic order and averaged over that order's domains", "program": "dft", "known_error": "In our tests of HSE06 on 15 magnetic insulators, beside four in which it gave no value or didn't finish, the electronic permittivity was typically 6% from the measured one, and no crystal's mean error was much over 10%, except in two compounds of Eu, whose values were 20 and 51% too high."}, "notes": ["The indices and the reflectance, at normal incidence, hold well below the gap and above the vibrations, and the polarisability is by Clausius and Mossotti's relation. A single permittivity is a mean over directions, and the single index and the reflectance follow from the mean electronic permittivity. The principal indices are listed lowest first, and the birefringence is their spread.", "Tensors have x along a and y in the plane of a and b, and a Born tensor is that of the atom at its site's listed position, with a row for each direction of the field. An element's sites are numbered in the structure's order.", "The structure's stability wasn't tested in HSE06.", "The remaining notes are on the crystal's structure and ground state.", "In our tests on oxides, the gap in r²SCAN with a U missed measured ones by 0.5 eV on average, and was about as often too wide as too narrow.", "r²SCAN+U can choose the wrong magnetic order, or give one to a crystal that really has none.", "With a U, an order of the d orbitals can distort a crystal far more than it really does."], "caution": "Some of these results are doubtful; see the notes after them.", "structure": {"cell": {"a": 4.9, "b": 4.533, "c": 11.703, "beta": 90.09}, "sites": [["Nb", "4e", 0.2459, 0.0044, 0.3275], ["V", "4e", 0.2524, 0.0005, 0.0654], ["O", "4e", 0.0723, 0.7428, 0.691], ["O", "4e", 0.0869, 0.735, 0.4375], ["O", "4e", 0.4183, 0.2476, 0.4377], ["O", "4e", 0.4249, 0.2166, 0.192]], "relaxed_in": "r²SCAN+U (U = 1 eV on V)", "starting_structure": "a calculated one from the Materials Project"}, "values": {"electronic_permittivity": 5.94, "refractive_index": 2.44, "principal_refractive_indices": [2.398, 2.443, 2.468], "birefringence": 0.069, "reflectance_below_the_gap": 0.175, "electronic_polarisability_Å3_per_formula_unit": 9.65, "electronic_permittivity_tensor": [[5.92, 0, 0.17], [0, 5.97, 0], [0.17, 0, 5.92]], "born_charges_e": [{"site": "Nb", "mean": 7.65, "tensor": [[7.55, 0.16, 0.42], [-0.27, 8.02, 0.02], [0.12, -0.33, 7.38]]}, {"site": "V", "mean": 3.87, "tensor": [[3.94, -0.4, 0.3], [-0.43, 3.65, 0.08], [0.47, 0.32, 4.03]]}, {"site": "O1", "mean": -2.93, "tensor": [[-3.36, 1.84, -0.54], [2.01, -3.01, 0.63], [-0.56, 0.5, -2.44]]}, {"site": "O2", "mean": -2.77, "tensor": [[-2.39, -0.99, 0.37], [-1.13, -3.04, 1.72], [0.41, 1.65, -2.88]]}, {"site": "O3", "mean": -2.79, "tensor": [[-2.65, -1.28, -0.84], [-1.19, -2.83, -1.72], [-0.7, -1.54, -2.89]]}, {"site": "O4", "mean": -3.03, "tensor": [[-3.09, -1.62, 0.3], [-1.64, -2.8, 0.44], [0.25, 0.24, -3.2]]}]}, "ground_state": {"method": "r²SCAN+U", "program": "dft", "energy_above_hull_meV_per_atom": 19, "magnetic_order": "antiferromagnetic"}, "notes_on_the_results": {"notes": ["Where the gap without exact exchange is narrow or closed, as it is here, HSE06's electronic permittivity can be far off.", "The remaining notes are on the crystal's structure and ground state.", "The crystal's relaxation began in space group Pbcn with 24 atoms in the primitive cell, and didn't keep that symmetry.", "The crystal lies 19 meV per atom above another structure of this formula, one from OQMD in space group C2/m.", "Against the structure on which the magnetic orders were first compared, the lowest one's relaxation shifts atoms by up to 0.06 Å."]}, "run_times": {"this_property": ["HSE06 single point (48 atoms, 16 k-points, spin-polarised): 82 min on 16 vCPUs (AMD EPYC).", "HSE06 DFPT permittivity and Born charges with their ground state (48 atoms, 16 k-points, further k-points of its own for the field's response, spin-polarised): 33 min on 32 vCPUs (AMD EPYC).", "Together these used 40 vCPU-hours."]}}